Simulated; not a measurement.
{"formula": "CeNbN3", "space_group": "P2_1/m", "property": "Bader charges", "method": {"name": "r²SCAN, with Bader's analysis of the density", "program": "our DFT code", "known_error": "In our tests on over 100 crystals, our DFT code's and VASP's mean charges of an element differed by 0.01 e in the median, and by about 0.3 e at most, in perchlorates, where our DFT code's match a calculation with all the electrons."}, "notes": ["Sites are numbered by element in the order of the structure's list, and are given only where an element's atoms differ by 0.05 e or more.", "A Bader charge is not an oxidation state: in a salt it's usually smaller, and in an alloy it also counts how the atoms share the space.", "Our own script averages the atoms' charges, and gives any maximum of the density on a bond between two like atoms of a non-metal or metalloid to those atoms.", "The remaining notes are on the crystal's structure and ground state.", "The gap in r²SCAN is typically 20 to 30% too narrow, by our tests."], "caution": "The crystal's structure or ground state is in some doubt; see the notes after the results.", "values": {"mean_charges_e": {"Ce": 2.15, "Nb": 2.37, "N": -1.51}, "charges_of_unlike_sites_e": {"N1": -1.5, "N2": -1.61, "N3": -1.41}, "mean_basin_volumes_Å3": {"Ce": 17.5, "Nb": 11.6, "N": 16.2}}, "structure": {"cell": {"a": 5.557, "b": 3.806, "c": 7.649, "beta": 105.45}, "sites": [["Ce", "2e", 0.2155, 0.25, 0.3733], ["Nb", "2e", 0.4148, 0.25, 0.8289], ["N", "2e", 0.0876, 0.25, 0.6753], ["N", "2e", 0.4363, 0.25, 0.1131], ["N", "2e", 0.5675, 0.25, 0.6249]], "relaxed_in": "r²SCAN", "starting_structure": "a calculated one, made by putting other elements into a structure from the Materials Project or the Crystallography Open Database and relaxing it with the learned potential PET-OMat"}, "ground_state": {"method": "r²SCAN", "program": "our DFT code", "energy_above_hull_meV_per_atom": 30, "magnetic_order": "none"}, "notes_on_the_results": {"notes": ["The remaining notes are on the crystal's structure and ground state.", "The crystal lies 30 meV per atom above another structure of this formula, one from our own calculations in space group Pnma."]}, "run_times": {"this_property": ["Our DFT code, r²SCAN single point with Bader charges (10 atoms, 240 k-points): 45 s on 4 vCPUs (Intel Xeon)."]}}